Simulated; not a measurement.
{"formula": "Cs2SrCaBi2", "space_group": "P-4m2", "property": "orbital make-up of the electronic states", "method": {"name": "r²SCAN+rVV10, with Löwdin's projections of the states", "program": "our DFT code", "known_error": "In our tests on 61 crystals, our DFT code and VASP agreed within 0.05 eV on a centre and 1 point on a share nine times in ten, but another choice of orbitals often changes a share by 10 to 60% of itself, and typically moves a centre by 0.1 eV, or by 0.3 for an early metal's d and 0.7 for a metal's p."}, "notes": ["Our DFT code projects the states on free atoms' orbitals, made orthogonal by Löwdin's method, and our own script averages over energy, so counts and shares are approximate.", "A shell's centre is the mean energy of the middle 80% of its filled states, over all its element's atoms, and its marks are the means around their 10% and 90% points. Its count includes its share of the bonds, so a formally empty shell has one too.", "Energies are from the valence-band top, and states are counted down to −17 eV. A shell may have gaps between its marks, so its centre is a mean and needn't be a level. Weight in a distant band can pull a mark far out, and the centre too.", "The shares of the highest filled and the lowest empty state are means over any states that are degenerate with them. Those within 0.3 eV can differ, since a flatter band nearby can outweigh that state.", "The empty d shells of Sr and Ca are projected on for the shares, and not for the counts.", "The empty d shell of Cs isn't projected on, so the other atoms' shares take in part of that weight.", "The d shells of Sr and Ca are wide enough to take in part of the neighbours' states, so their weight in the filled states can be too high.", "These states are calculated without spin–orbit coupling, which would split Bi 6p and Cs 5p.", "The remaining notes are on the crystal's structure and ground state.", "Without spin–orbit coupling, the gap in r²SCAN+rVV10 of a compound of Pb, Bi or Po can be far wider than the real one, as it is in PbTe and Bi₂Te₃.", "With spin–orbit coupling a gap in r²SCAN+rVV10 is usually too narrow, so it needn't be nearer the real one than the gap without."], "caution": "Some of these results are doubtful; see the notes after them.", "structure": {"cell": {"a": 5.61, "c": 8.922}, "sites": [["Cs", "2g", 0, 0.5, 0.3667], ["Sr", "1a", 0, 0, 0], ["Ca", "1b", 0.5, 0.5, 0], ["Bi", "2g", 0, 0.5, 0.8041]], "relaxed_in": "r²SCAN+rVV10", "starting_structure": "a calculated one from the Open Quantum Materials Database"}, "values": {"filled_shells": {"Cs 5p": {"electrons_per_atom": 6.0, "centre_eV": -9.21, "lower_mark_eV": -9.5, "upper_mark_eV": -8.9}, "Bi 6s": {"electrons_per_atom": 1.8, "centre_eV": -9.02, "lower_mark_eV": -9.6, "upper_mark_eV": -8.7}, "Bi 6p": {"electrons_per_atom": 4.9, "centre_eV": -0.42, "lower_mark_eV": -1.3, "upper_mark_eV": -0.1}}, "shares_within_0.3_eV_of_the_valence_band_top_percent": {"Bi 6p": 79, "Sr 4d": 9, "Ca 3d": 6, "the rest": 6}, "shares_within_0.3_eV_of_the_conduction_band_bottom_percent": {"Bi 6s": 21, "Bi 6p": 4, "Ca 3d": 3, "Sr 4d": 1, "the rest": 71}, "shares_of_the_highest_filled_state_percent": {"Bi 6p": 94, "the rest": 6}, "shares_of_the_lowest_empty_state_percent": {"Bi 6s": 23, "Ca 3d": 1, "the rest": 76}}, "ground_state": {"method": "r²SCAN+rVV10", "program": "our DFT code", "energy_above_hull_meV_per_atom": 8, "magnetic_order": "none"}, "notes_on_the_results": {"notes": ["The highest energy at which Cs 5p holds most of the states is −8.95 eV, with no empty range between that and the next filled states.", "The rest of the states lies in shells that aren't named, such as most elements' outer s, or in no orbital, as between the atoms. At the conduction-band bottom it is so large that the named shells are a poor description. Most metals' empty p shells aren't projected on, so their neighbours' counts and shares take in part of that weight."]}, "run_times": {"this_property": ["Our DFT code, r²SCAN+rVV10 single point with density of states, 2 runs (6 atoms, 75 k-points, 700-point k-mesh for the density of states): 11 to 25 s each on 16 vCPUs.", "Of these, the runs added for the analysis of the shells (methods run: r²SCAN+rVV10) used 2.9 vCPU-minutes.", "Of these, the runs added for the analysis of the band edges (methods run: r²SCAN+rVV10) used 6.7 vCPU-minutes.", "A calculation may also rest on runs that weren't added for it."]}}